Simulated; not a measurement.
{"formula": "BaFe2As2", "space_group": "I4/mmm", "property": "Raman spectrum", "method": {"name": "harmonic modes at Γ, from force constants by displacements in r²SCAN", "program": "The DFT code, with our own scripts for the modes and their symmetries", "known_error": "In our tests on 8 metals, half of 23 measured Raman lines were met within 2.1%, but three were 13 to 15% off."}, "notes": ["Only a few kinds of bond are examined in naming a mode's motion, so it may also stretch others.", "The lines' areas aren't calculated.", "The magnetic order has less symmetry than the atoms, and the modes are averaged over its domains, so any splitting that it causes is left out.", "Scattering by magnons is left out.", "The k-points can move a metal's low modes far: in our tests a denser mesh raised one by half in one metal, and made a large imaginary one real in another.", "The remaining notes are on the crystal's structure and ground state.", "In square sheets of Fe in tetrahedra, r²SCAN gives moments that are too large, and often a gap. Real crystals with such sheets are mostly metals, with smaller moments or, as in FeSe and LiFeAs, no magnetic order.", "r²SCAN can give a metal moments that are too large, or that the real one lacks, and can choose the wrong order."], "caution": "Some of these results are doubtful; see the notes after them.", "structure": {"cell": {"a": 4.039, "c": 13.194}, "sites": [["Ba", "2a", 0, 0, 0], ["Fe", "4d", 0, 0.5, 0.25], ["As", "4e", 0, 0, 0.3546]], "relaxed_in": "r²SCAN", "starting_structure": "a measured one from the Crystallography Open Database"}, "values": {"lines_allowed_by_symmetry": 4, "strongest_line_cm-1": null, "strongest_line_percent_of_area": null, "strongest_line_efficiency_1e-9_per_cm_per_sr": null, "total_efficiency_1e-9_per_cm_per_sr": null, "lines": [{"frequency_cm-1": 110, "symmetry": "Eg", "kinetic_energy_and_motion": "As 63%, Fe 37%"}, {"frequency_cm-1": 186, "symmetry": "A1g", "kinetic_energy_and_motion": "As 100%"}, {"frequency_cm-1": 200, "symmetry": "B1g", "kinetic_energy_and_motion": "Fe 100%"}, {"frequency_cm-1": 249, "symmetry": "Eg", "kinetic_energy_and_motion": "Fe 63%, As 37%; stretches Fe–As"}], "optical_modes_by_where_symmetry_allows_them": {"Raman": "A1g + B1g + 2Eg", "infrared": "2A2u + 2Eu"}}, "measured": ["The measured highest Raman-active phonon that isn't an LO mode is 268 cm⁻¹, at 140 K, by Raman scattering, on a single crystal (Baum et al., arXiv:1806.04989, 2018).", "A measured frequency includes anharmonicity, which a harmonic one leaves out, and a mode that the measurement doesn't see can lie higher."], "ground_state": {"method": "r²SCAN", "program": "dft", "energy_above_hull_meV_per_atom": 0, "magnetic_order": "antiferromagnetic"}, "notes_on_the_results": {"notes": ["In frozen waves, with the same functional and other k-points, the mode nearest to the one at 110 cm⁻¹ lies at 94, so that frequency is doubtful.", "In r²SCAN the crystal has no gap, so any laser would be in resonance.", "A separate calculation of its harmonic spectrum, by frozen waves, found no imaginary mode at its own wavevectors.", "The remaining notes are on the crystal's structure and ground state.", "Its volume ends 5% larger than in the measured structure from which it began, which is beyond the usual error.", "In its magnetic order, a distortion strains the crystal by up to 2.2%, which is averaged out in the structure that is given."]}, "run_times": {"this_property": ["r²SCAN finite-difference Γ-point phonons with their ground state (10 atoms, 420 k-points, spin-polarised): 15 min on 16 vCPUs (AMD EPYC)."]}}